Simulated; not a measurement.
{"formula": "Tl4Sn5S12", "space_group": "P-1", "property": "relaxed structure and formation energy", "method": {"name": "r²SCAN+rVV10", "program": "our DFT code"}, "notes": ["A learned potential took the relaxation's first steps, and DFT finished it. No distortion of lower symmetry was looked for, except any that an order of spins or orbitals brings, so the crystal may be unstable against one.", "The values with spin–orbit coupling rest on a further run, with no atom moved. All the others leave it out. In our tests on six compounds, our DFT code and VASP differed by 0.01 eV per atom on average in the coupling's effect on the formation energy.", "The hull is built from a list of measured and predicted phases of these elements, in the same method. Most of those were relaxed by a learned potential and then loosely by DFT, which in a few left the potential's cell as it was.", "Without spin–orbit coupling, which lowers free atoms of Tl, Pb, Bi and Po, the cohesive energy is too high.", "A label such as Tl1 counts that element's sites, in the structure's order.", "The formation energy is relative to hcp Tl, grey Sn and orthorhombic S₈.", "Our list of phases has no other structure of this formula, so none was compared.", "The gap in r²SCAN+rVV10 is typically 20 to 30% too narrow, by our tests."], "structure": {"cell": {"a": 7.348, "b": 9.588, "c": 17.067, "alpha": 104.84, "beta": 89.98, "gamma": 112.2}, "sites": [["Tl", "2i", 0.0861, 0.364, 0.3891], ["Tl", "2i", 0.1241, 0.0174, 0.8525], ["Tl", "2i", 0.1906, 0.7286, 0.2946], ["Tl", "2i", 0.3909, 0.0239, 0.1472], ["Sn", "2i", 0.172, 0.069, 0.5859], ["Sn", "2i", 0.1895, 0.63, 0.9465], ["Sn", "2i", 0.3133, 0.3786, 0.0589], ["Sn", "2i", 0.3872, 0.5345, 0.7281], ["Sn", "2i", 0.4805, 0.1764, 0.4069], ["S", "2i", 0.0269, 0.8177, 0.4772], ["S", "2i", 0.0339, 0.827, 0.984], ["S", "2i", 0.1638, 0.5895, 0.0933], ["S", "2i", 0.1646, 0.0594, 0.3294], ["S", "2i", 0.1939, 0.6685, 0.8016], ["S", "2i", 0.2316, 0.2634, 0.7244], ["S", "2i", 0.2826, 0.3435, 0.2038], ["S", "2i", 0.3113, 0.9342, 0.6724], ["S", "2i", 0.3291, 0.4158, 0.9123], ["S", "2i", 0.3815, 0.5459, 0.5886], ["S", "2i", 0.4582, 0.173, 0.0094], ["S", "2i", 0.4892, 0.7952, 0.4503]], "relaxed_in": "r²SCAN+rVV10", "before_relaxation": {"source": "a measured one from the Crystallography Open Database", "space_group": "P-1", "cell": {"a": 7.355, "b": 9.598, "c": 17.085, "alpha": 104.85, "beta": 90.21, "gamma": 112.19}, "sites": [["Tl", "2i", 0.0876, 0.3654, 0.3889], ["Tl", "2i", 0.1227, 0.0154, 0.85], ["Tl", "2i", 0.1979, 0.7284, 0.2933], ["Tl", "2i", 0.3911, 0.021, 0.147], ["Sn", "2i", 0.1795, 0.0725, 0.5837], ["Sn", "2i", 0.1884, 0.6292, 0.9456], ["Sn", "2i", 0.3137, 0.3788, 0.0589], ["Sn", "2i", 0.3841, 0.531, 0.7283], ["Sn", "2i", 0.4817, 0.1791, 0.4047], ["S", "2i", 0.0288, 0.8209, 0.4776], ["S", "2i", 0.0333, 0.8263, 0.9838], ["S", "2i", 0.1654, 0.5895, 0.0923], ["S", "2i", 0.1662, 0.0622, 0.3278], ["S", "2i", 0.1879, 0.6621, 0.7999], ["S", "2i", 0.2343, 0.2603, 0.7224], ["S", "2i", 0.2855, 0.3476, 0.2042], ["S", "2i", 0.3126, 0.9355, 0.6713], ["S", "2i", 0.329, 0.4163, 0.9121], ["S", "2i", 0.3759, 0.5439, 0.5897], ["S", "2i", 0.4601, 0.1752, 0.0105], ["S", "2i", 0.485, 0.793, 0.4528]]}}, "values": {"formation_energy_eV_per_atom": -0.505, "energy_above_hull_meV_per_atom": 15, "cohesive_energy_eV_per_atom": 3.54, "band_gap_eV": 1.53, "gap_is_direct": false, "least_direct_gap_eV": 1.61, "density_g_per_cm3": 5.57, "volume_Å3_per_atom": 25.48, "magnetic_order": "none", "formation_energy_with_spin_orbit_eV_per_atom": -0.472, "band_gap_with_spin_orbit_eV": 1.52, "least_direct_gap_with_spin_orbit_eV": 1.59, "dimensions_of_bonding": 3, "is_polar": false, "nearest_neighbours_Å": {"Sn–S": 2.38, "Tl–S": 3.0}, "neighbours": {"Tl1": "8 S at 3.11 to 3.84 Å [1 more S at 3.94 Å]", "Tl2": "9 S at 3.16 to 3.51 Å and 2 Tl at 3.65 and 3.73 Å", "Tl3": "7 S at 3.15 to 3.78 Å [1 more S at 3.93 Å]", "Tl4": "8 S at 3.00 to 3.71 Å and 2 Tl at 3.65 and 3.73 Å", "Sn1, Sn2 and Sn3": "6 S at 2.48 to 2.89 Å", "Sn4 and Sn5": "4 S at 2.38 to 2.44 Å [SnS₄ tetrahedron, angles 98 to 121°]", "S1": "2 Sn at 2.48 and 2.51 Å (89° apart) and 2 Tl at 3.14 and 3.36 Å", "S2, S7 and S11": "2 Sn at 2.40 to 2.58 Å (93 to 106° apart) and 3 Tl at 3.00 to 3.51 Å", "S3 and S9": "3 Sn at 2.57 to 2.63 Å and 1 Tl at 3.33 to 3.40 Å", "S4": "2 Sn at 2.38 and 2.89 Å and 4 Tl at 3.11 to 3.53 Å", "S5 and S8": "2 Sn at 2.41 to 2.62 Å (107 to 109° apart) and 4 Tl at 3.16 to 3.78 Å", "S6": "2 Sn at 2.40 and 2.52 Å (116° apart) and 2 Tl at 3.15 and 3.49 Å", "S10": "2 Sn at 2.41 and 2.44 Å (107° apart) and 2 Tl at 3.67 Å", "S12": "2 Sn at 2.38 and 2.50 Å (107° apart) and 1 Tl at 3.22 Å"}, "shortest_distances_of_other_pairs_Å": {"Sn–Sn": 3.5, "Tl–Sn": 3.91}, "lowest_mixture_of_other_formulas": [{"formula": "Tl2SnS3", "space_group": "Pnma", "share_of_atoms": 0.571, "formation_energy_eV_per_atom": -0.519, "structure_is_from": "our own calculations"}, {"formula": "SnS2", "space_group": "P-3m1", "share_of_atoms": 0.429, "formation_energy_eV_per_atom": -0.521, "structure_is_from": "the Materials Project"}], "energy_above_that_mixture_meV_per_atom": 15}, "measured": ["Measured at 293 K: a = 7.355 Å, b = 9.598 Å, c = 17.085 Å, α = 104.85°, β = 90.21° and γ = 112.19° (Revue de Chimie Minerale 21, 56, 1984; COD 1518042). The relaxed volume is 0.3% smaller. In the measured cell, the relaxed fractional coordinates put every atom within 0.07 Å of its measured place.", "Measured: band gap 1.51 eV.", "Measured: density 5.57 g/cm³ (triclinic, calculated from X-ray cell).", "Measured: volume 25.54 Å³/atom (293 K, diffraction)."], "notes_on_the_results": {"notes": ["Through its 7 to 9 S, each Tl shares faces with 1 to 3 Tl and 1 to 2 Sn, edges with 1 to 4 Tl and 2 to 4 Sn, and corners with 1 to 7 Tl and 4 to 9 Sn. Through its 4 to 6 S, each Sn shares faces with 0 to 3 Tl, edges with 1 to 4 Tl and 0 to 4 Sn, and corners with 4 to 6 Tl and 1 to 4 Sn (Sn–S–Sn 106 to 117°).", "The Tl₂SnS₃ in the mixture lies 18 meV per atom below a measured form, which is in space group C2/m (COD 1540278).", "The relaxed crystal is itself among the listed phases, one from the Materials Project, and the Materials Project or the COD lists a sample in its space group.", "No moments survive from a start with parallel spins.", "The band gap is indirect, from Γ to a point near k = (0, 0.33, −0.5). At their nearest, the two edges' k-points lie 0.27 Å⁻¹ apart. The least direct gap lies at a point near k = (0.01, 0.25, −0.18). Here k is in the reciprocal axes of the conventional cell."], "on_the_method": {"known_error": "On compounds with a large volume per atom in our tests, it missed measured formation enthalpies by 0.06 eV per atom and volumes by 1.7% on average. Its competing phases and elements may have used any of our builds. Put on one zero, their energies agreed within 0.13 meV per atom in nine of ten, but about one magnetic run in fifty ended in another state."}}, "run_times": {"relaxation_and_ground_state": ["The learned potential PET-MAD, first guess at the structure, which DFT may not use (42 atoms): 20 s on 4 vCPUs (Intel Xeon).", "Our DFT code, r²SCAN+rVV10 single point, 2 runs (42 atoms): 8 s (6 k-points) and 19 s (12 k-points, spin-polarised) on 16 vCPUs (AMD EPYC).", "Our DFT code, r²SCAN+rVV10 relaxation, 2 runs (42 atoms): 37 s (40 k-points, 2 steps) and 47 s (12 k-points, 10 steps) on 16 vCPUs (AMD EPYC).", "Our DFT code, r²SCAN+rVV10 single point with band energies, 3 runs (42 atoms, 12 k-points): from 27 s (bands at 30 k-points) to 51 s (bands at 56 k-points) on 16 vCPUs (AMD EPYC), summing to 1.8 min.", "Our DFT code, r²SCAN+rVV10+SOC single point with band energies (42 atoms, 6 k-points, bands at 14 k-points): 46 s on 16 vCPUs (AMD EPYC).", "Together these used 73 vCPU-minutes."]}}